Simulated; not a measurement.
{"formula": "GaAlP2", "space_group": "I-42d", "property": "point defect", "of": {"defect": "Al vacancy"}, "method": {"name": "HSE06 supercell at one k-point, with the atoms held where r²SCAN left them after a search in PBEsol, and corrected for its size", "program": "VASP 6.6.1, with our DFT code for the band gap and the permittivities, and pydefect 0.10.1 for the correction", "known_error": "This sort of defect wasn't checked systematically, but donors' levels deeper than 0.1 eV were 0.3 eV from measured ones on average, and anion vacancies' 0.5 eV."}, "notes": ["At a charge of −1 or above, the vacancy's holes can bond the anions around it in many ways. So further starting structures brought those anions together, or moved one towards the empty site. The most promising new structures, if any, were also relaxed in r²SCAN, and count where it finds them clearly lower. A still lower one isn't ruled out.", "The remaining notes are on the crystal's structure and ground state.", "The gap in r²SCAN is typically 20 to 30% too narrow, by our tests."], "caution": "Some of these results are doubtful; see the notes after them.", "structure": {"cell": {"a": 5.465, "c": 10.935}, "sites": [["Ga", "4a", 0, 0, 0], ["Al", "4b", 0, 0, 0.5], ["P", "8d", 0.2496, 0.25, 0.125]], "relaxed_in": "r²SCAN", "starting_structure": "a calculated one from the Alexandria database"}, "values": {"host_band_gap_eV": 2.28, "stable_charges": [3, 1, -2, -3], "transition_levels": [{"charges": "+3/+1", "above_valence_band_eV": 0.68, "below_conduction_band_eV": 1.61}, {"charges": "+1/-2", "above_valence_band_eV": 1.24, "below_conduction_band_eV": 1.04}, {"charges": "-2/-3", "above_valence_band_eV": 1.6, "below_conduction_band_eV": 0.68}]}, "ground_state": {"method": "r²SCAN", "program": "our DFT code", "energy_above_hull_meV_per_atom": 4, "magnetic_order": "none"}, "notes_on_the_results": {"notes": ["Charges from +3 to −3 were calculated, in a supercell of 48 atoms whose images lie 10.2 Å apart. There, at one mean-value k-point, away from Γ, VASP relaxed 41 defect structures with PBEsol, and then, with r²SCAN, the best at each charge that the defect held. A relaxation stops, often at its first step in the second functional, once it is predicted to gain under 4 meV more in the first or 8 meV in the second, and that gain is counted. One that runs out of steps may have up to 50 meV left. The size correction (after Kumagai and Oba) uses a static permittivity of 10.4.", "VASP then ran HSE06 on eight of the defect's structures and on the perfect cell, with the atoms held. Those are the states that were stable in r²SCAN or might become so, and the hybrid hasn't tested any other charge. The valence-band top is the perfect cell's highest level, moved by r²SCAN's step from its k-point to the true top, and the gap of 2.3 eV is HSE06's by our DFT code.", "As the Fermi level rises through the gap, the defect's charge goes from +3 to +1, then −2, then −3. (+3/+1) lies 0.68 eV above the valence-band top and 1.61 eV below the conduction-band bottom. It takes more than one electron at once (negative U), and there the charge +2 lies 0.10 eV higher. (+1/−2) lies 1.24 eV above the valence-band top and 1.04 eV below the conduction-band bottom. It takes more than one electron at once (negative U), and there the charge 0 lies 0.18 eV higher and −1 lies 0.12 eV higher. (−2/−3) lies 1.60 eV above the valence-band top and 0.68 eV below the conduction-band bottom.", "Counting from the valence-band top, the study from r²SCAN's energies, in the same gap, has (+3/+1) at 0.63 eV; (+1/−1) at 1.11 eV; (−1/−2) at 1.19 eV; (−2/−3) at 1.68 eV.", "At a charge of −3, its 4 nearest P (at first 2.37 Å away) move about 0.15 Å inwards. At a charge of −2, with one unpaired electron and 69% of the atoms' spin on two P, its 4 nearest P (at first 2.37 Å away) move about 0.1 Å inwards. At a charge of +1, one P atom nearby moves 2.4 Å, into the empty site, and then has 3 P at 2.26 Å. At a charge of +3, one P atom nearby moves 2.3 Å, into the empty site, and then has 3 P at 2.26 Å.", "At a charge of +1 and +3 it has in effect become P on Al's site beside a vacancy of P. No barrier to that change was calculated, so a plain vacancy may persist, with other levels. Only the nearest neighbours are listed, so longer bonds may be left out.", "Another form of this crystal is 1 meV per atom lower, so this one may be unstable to a distortion that this supercell can't hold."]}, "run_times": {"this_property": ["Our DFT code, r²SCAN single point (8 atoms, 75 k-points): 6 s on 4 vCPUs (AMD EPYC).", "Our DFT code, HSE06 single point with band energies (8 atoms, 75 k-points, bands at 3 k-points): 28 s on 16 vCPUs (AMD EPYC).", "Our DFT code, r²SCAN single point with band energies (8 atoms, 147 k-points, bands at 4 k-points): 9 s on 4 vCPUs (AMD EPYC).", "Our DFT code, r²SCAN DFPT Γ-point phonons, permittivity and Born charges with their ground state (8 atoms, 5×5×5 k-mesh, further k-points of its own for the field's response): 27 s on 16 vCPUs (AMD EPYC).", "pydefect, finite-size charge corrections, 54 runs: 2 to 3 s each on 4 vCPUs (AMD EPYC), summing to 1.9 min.", "Its runs, timed or not, include those on the perfect crystal, and the semilocal search for the defect's structures."]}}